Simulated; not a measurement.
{"title": "Selective deposition: AlMe₂(OiPr) [isopropoxodimethylaluminium] on a layer of the inhibitor aniline on bare W(110)", "layer": {"each_molecule_binds_by": "aniline → C₆H₆N* + ½ H₂", "molecules_in_the_full_cell": 4, "molecules_per_nm2": 2.7, "note": "The layer is taken as given here, whether or not it would form and last at a process's temperature."}, "notation": "A star marks what is bound to the surface, and an inhibitor's group is written as its formula in square brackets.", "series": [{"series": "Selective deposition: AlMe₂(OiPr) [isopropoxodimethylaluminium] on a layer of aniline on each surface", "what_changes": "the surface"}, {"series": "Selective deposition: each precursor on a layer of aniline on bare W(110)", "what_changes": "the precursor"}, {"series": "Selective deposition: AlMe₂(OiPr) [isopropoxodimethylaluminium] on a layer of each inhibitor on bare W(110)", "what_changes": "the inhibitor"}], "method": {"slab": "The slab was cut from the bulk crystal, with 4 atomic layers. The lowest 2 are held at the bulk's places. Its pattern was then repeated in a wider cell. Learned potentials proposed the layer's packing. For this record DFT relaxed all but the 42 held atoms of the slab's 136 (W₈₄C₂₄H₂₄N₄), in a periodic cell of 12.94 by 12.94 Å at 118° (1.48 nm²) that is 27.5 Å high. Those atoms and that height are the full layer's.", "dft": "Plane-wave PAW DFT, with a cutoff of 540 eV (around which the plane waves fade out), a 2×2 mesh of k-points shifted from Γ by 0.5 and 0.5 of a step, Gaussian smearing of 0.2 eV and a dipole correction. Each gas is one molecule in a box, at the same cutoff. Structures were converged on r²SCAN+rVV10's own forces, to 0.05 eV/Å, or at worst 0.1, unless a doubt says otherwise, by our optimiser, in which a learned potential only chooses the next point. Each energy is then a single point with a search for lower electronic states, magnetic ones included. The values in optB88-vdW and rev-vdW-DF2 are such single points on r²SCAN+rVV10's structures, and not those methods' own minima or saddles.", "search": "The structures were proposed by the potential PET-MAD (PET-MAD-S 1.6, learned from r²SCAN without spin), with D3(BJ) added. For binding, the whole precursor was dropped on the layer from up to 32 starts, and the lowest were briefly annealed with the layer. A reaction's own start counts as bound too, unless the potential's way in to it has a hump that would hinder it. A lower start behind such a hump is noted, or listed as a reaction if it binds by over 1.8 eV. Each search's energies count from the lowest, in DFT, of a few forms of the layer alone, among them any lower one that it had itself made. These reactions were searched, unless a note says otherwise: the sort that is fastest on the clean face and up to two others, at the roomiest places that the layer leaves, and the likeliest of a few sorts of attack on the inhibitor. For each, the precursor was lowered into the layer from up to 32 starts, held with its bonds half made, and annealed. The lowest structures were climbed to saddles, or scanned along those bonds. Where the top was low, the precursor was also drawn back out by stages, to look for a higher point on its way in. DFT then converged the best path's top and its products, but didn't follow the path between them. A saddle has a negative curvature in DFT along the reacting bonds, and may have soft unstable motions besides. Where none was reached, the top is a structure that springs held, without the springs' energy, which can lie above or below the true saddle. Where the way in has a top too, the values are for the one whose free energy at 500 K is estimated to be higher, and each rate takes whichever is higher by its own method and temperature. A second learned potential also annealed some of the best structures, and its structure is used where DFT found that clearly lower. A lower pose or path, or another reaction altogether, may exist.", "states": "All of these are r²SCAN+rVV10's, unless a key names another method. An atom's number is its place in the cell, and a bonded neighbour is any atom within about 1.3 times the sum of the covalent radii, which at a saddle can be a mere contact. Energies count from the surface before the step, with any arriving gas far away. Bader's charges are left out where their basins were doubtful, and on a slab with covalent bonds between like atoms, where their signs can mislead. Löwdin's are on another scale, and are too positive by the electrons that their orbitals miss, as their mean shows. The dipole is the whole cell's, and is positive where its positive end is on top. The room above a site is the mean distance to the inhibitors' nearest heavy atom from points 1.5, 3 and 4.5 Å above it, each counted up to 6 Å. Positions are those of the precursor and the atoms that hold it, with the vacuum along +z.", "rates": "Rates are by transition-state theory, from each named method's energies on r²SCAN+rVV10's structures, with a value for each temperature. The spread is the range of the methods' logarithms. rev-vdW-DF2 and optB88-vdW are close kin, so their agreement shows little. Gases are ideal, with their translation, rigid rotation, symmetry number and spin. Estimated vibrations come from a rule of ours, which turns a gas's rigid motions into soft vibrations and is fitted to calculated ones, so their prefactors are only typical ones. On 919 calculated states, most of them outside that fit, it misses the free energy's thermal part by 12% on average (about 13-fold in a rate at 280 °C), and by far more with bulky ligands, so it's shifted to match a like calculated state where there is one. For a bulky precursor that is bonded or reacting on an insulator's layer, that shift instead comes from fits of ours to how tightly its structure is held, made on about 4,000 calculated states. With each face left out in turn, they miss those states' thermal part by 5% on average (about threefold in a rate at 250 °C). They're less sure in the most crowded states, and at a top that is no saddle. On a conductor's layer the same fits are used, and are less sure, since they were made on insulators. They're corrected there by half of their mean miss on the clean face, for that precursor or else for others. Every site is taken to cover 0.2 nm², to match the calculated one, to ignore its neighbours and to trap each molecule that strikes it while it's empty. Desorption follows from that by detailed balance. “At once” marks a constant over kT/h, about 10¹³ s⁻¹, where this theory fails and no spread is given. A reaction's rate is how fast an unreacted site is converted for good, if that were its only reaction. A product can fall back until its by-product leaves, or until a further step uses it up, which is assumed to take a second. Only the time that a site spends unreacted is counted, so a rate can exceed that step's. The rate includes the wait for a molecule, so it can't exceed the collisions, and methods that all reach that limit may still differ on the barrier. Tunnelling, other conformers and a weakly bound molecule's free gliding are left out, so the spread isn't the whole error. These are single steps on an ideal face, and not rates of growth."}, "known_errors": ["This method's transition states missed our check against measurements: r²SCAN+rVV10 put 18 of 19, mostly of small molecules on silicon and metals, lower against the gas than experiments do, and was off by 0.38 eV on average (76% of their mean size, or 3.7 decades in a rate at 250 °C), and rev-vdW-DF2 by 0.30 eV (59%). A second check judged r²SCAN+rVV10's mean errors by pass marks that we fixed beforehand. Its measurements are mostly of small molecules, and its desorptions mostly of weakly bound ones, near 200 K. The 55 free-energy barriers to desorption from metals were 22% off, mostly too high, which passes, but is no better than guessing one value for all (rev-vdW-DF2 was 30% off, mostly too low, and misses). Without Au and Ag r²SCAN+rVV10's error is 32%, which would miss. The 31 on bare oxides and graphite were 18% off, which passes (rev-vdW-DF2 was 29% off, and misses). The 20 prefactors of desorption were 1.5 decades off, mostly too high, which only just passes, but is no better than guessing one value for all. The 16 free-energy barriers to a first reaction on metals were 26% off, mostly too low, which misses (rev-vdW-DF2 was 26% off, mostly too low, and misses). The 14 free-energy barriers to a layer's decomposition on metals were 51% off, mostly too high, which misses, and is no better than guessing one value for all (rev-vdW-DF2 was 50% off, and misses). The worst was four times too high, in a perfect layer that left its fragments no free site, and 3 more layers gave no value. The 10 chances that a precursor reacts at a collision were 4.2 decades off, too high in 8, which misses, and is no better than guessing one value for all (rev-vdW-DF2 was 4.0 decades off, too high in 8, and misses). About half of those references are our estimates from the dose that saturates a face, whereas the calculation is for its best site. The 12 chances that H₂ or CH₄ reacts at a collision with a metal were 1.6 decades off, too high in 12, which passes (rev-vdW-DF2 was 1.0 decades off, too high in 10, and passes). The 43 full layers' densities were 27% off, which misses. On metals the outcome was right for 42 of 43 molecules that react on heating, and 18 of 27 that leave whole, which misses. Another 5 of its slowest cases hadn't ended. No rate was checked for a precursor of Mo, Ru or Hf, on a native oxide, or for any precursor on a layer.", "The layer is one packing in a small periodic cell, on an ideal slab, and a missing molecule repeats in every cell. A real layer has a range of gaps, and boundaries and dirt, and can spread aside to make room. A co-reactant can also change it, as by hydrolysing a silane's remaining ligands. So these numbers don't say whether a real film grows. No barrier in a layer has been checked against a measurement.", "Forty cases on layers were searched again, from another seed and with twice the effort. In r²SCAN+rVV10, 76 bound states moved by 0.06 eV on average (5% of the binding), and three were lower by 0.2 to 0.9 eV. 126 reactions' tops moved by 0.15 eV (13% of their mean distance from the gas's level): 12 were lower by 0.2 to 1.3 eV, and 14 higher by 0.2 to 1.0. So the fastest rate at 250 °C moved over a hundredfold on 17 of 75 faces. Both searches share their potentials and their rules for sites, and can miss the same path.", "Outside the rates, energies are electronic ones, extrapolated to no smearing, with no zero-point, thermal or entropy terms and no spin–orbit coupling. They hold for this slab and coverage, and the slab's size wasn't varied for this case.", "These are calculated steps on ideal slabs, and no forecast of whether or where a film grows, even where the methods agree. A rule that we built on such steps called 22 of 50 published cases of selective deposition rightly (44%), where always saying “no selectivity” gets 25."], "on_the_full_layer": {"the_layer_alone": {"room_above_the_roomiest_site_Å": 2.6, "work_function_eV": 3.13, "dipole_e_Å": 1.58}, "binding": {"value": {"quantity": "adsorption energy of the whole precursor, which is negative where it binds", "eV": {"r²SCAN+rVV10": -1.36, "optB88-vdW": -1.31, "rev-vdW-DF2": -1.06}, "agreement": "The slab's 3 methods with dispersion agree on the sign, and span 0.30 eV, or 22% of r²SCAN+rVV10's value."}, "held_by": "bonding of its Al to an inhibitor's N", "shortest_distances_Å": {"its Al to an inhibitor's N": 2.01}, "height_of_its_Al_above_the_undisturbed_layer's_highest_heavy_atom_Å": -0.5, "bader_charge_of_the_bound_molecule_e": 0.01}, "reactions": [{"sort": "a reaction in which its Al–C bond parts", "equation": "AlMe₂(OiPr) → AlC₄H₁₀O* + CH₃*", "outcome": "DFT converged a saddle. The top of the way in is no saddle, but a structure with the precursor's bonds to the surface held as at the start of the learned potential's path, which was the highest point on its way in.", "doubts": ["Some of these results are doubtful; see the notes after them."], "values": [{"quantity": "energy of the saddle, from the layer and the gas apart", "eV": {"r²SCAN+rVV10": -0.24, "optB88-vdW": 0.0, "rev-vdW-DF2": 0.06}, "agreement": "The slab's 3 methods with dispersion disagree on the sign, and span 0.30 eV, or 125% of r²SCAN+rVV10's value."}, {"quantity": "barrier, from the bound precursor to the saddle", "eV": {"r²SCAN+rVV10": 1.11, "optB88-vdW": 1.31, "rev-vdW-DF2": 1.13}, "agreement": "The slab's 3 methods with dispersion span 0.20 eV, or 18% of r²SCAN+rVV10's value."}, {"quantity": "that top less the same reaction's on the clean face, each from its own reactants apart, in its own cell and at its own best site, which needn't be the same one", "eV": {"r²SCAN+rVV10": 2.74, "optB88-vdW": 2.54, "rev-vdW-DF2": 2.62}, "agreement": "The slab's 3 methods with dispersion agree on the sign, and span 0.20 eV, or 7% of r²SCAN+rVV10's value."}, {"quantity": "reaction energy with all the products on the surface, from the layer and the gas apart", "eV": {"r²SCAN+rVV10": -0.56, "optB88-vdW": -0.3, "rev-vdW-DF2": -0.28}, "agreement": "The slab's 3 methods with dispersion agree on the sign, and span 0.28 eV, or 50% of r²SCAN+rVV10's value."}], "states": [{"state": "the top of the way in", "energy_eV": -0.41, "height_of_its_Al_above_the_undisturbed_layer's_highest_heavy_atom_Å": -1.5}, {"state": "the reaction's top", "energy_eV": -0.24, "lengths_Å": {"Al137–C138": 2.15, "Al137–W66": 3.15, "C138–W66": 2.91}, "height_of_its_Al_above_the_undisturbed_layer's_highest_heavy_atom_Å": -2.2, "bonded_neighbours_Å": {"W66": "C114 2.65, 10 W at 2.71 to 3.21, Al137 3.15", "Al137": "O149 1.77, C142 2.01, C138 2.15, W78 2.74, W66 3.15", "C138": "H139 1.09, H140 1.11, H141 1.12, Al137 2.15"}, "bader_charges_e": {"W66": 0.22, "Al137": 2.19, "C138": -0.65}, "work_function_eV": 3.32, "dipole_e_Å": 1.42}, {"state": "the products on the surface", "energy_eV": -0.56, "lengths_Å": {"Al137–C138": 2.9, "Al137–W66": 3.5, "C138–W66": 2.34}, "height_of_its_Al_above_the_undisturbed_layer's_highest_heavy_atom_Å": -2.2, "bonded_neighbours_Å": {"W66": "C138 2.34, C114 2.65, 10 W at 2.69 to 3.25", "Al137": "O149 1.75, C142 2.00, W78 2.65", "C138": "H139 1.09, H140 1.10, H141 1.14, W66 2.34, W82 2.40"}, "bader_charges_e": {"W66": 0.41, "Al137": 1.99, "C138": -0.42}, "work_function_eV": 3.21, "dipole_e_Å": 1.5}], "notes_on_the_results": {"doubts": ["Its saddle wasn't followed down to the reactants and the products.", "The search moved inhibitors by up to 2.0 Å across the face, and the energies include that. No barrier to those moves was calculated, so the layer may block more than this shows."]}}, {"sort": "scission of its Al–Me bond", "equation": "AlMe₂(OiPr) → AlMe(OiPr)* + Me*", "outcome": "DFT converged a saddle. The top of the way in is no saddle, but a structure with the precursor's bonds to the surface held as at the start of the learned potential's path, which was the highest point on its way in.", "doubts": ["Some of these results are doubtful; see the notes after them."], "values": [{"quantity": "energy of the saddle, from the layer and the gas apart", "eV": {"r²SCAN+rVV10": -0.24, "optB88-vdW": 0.0, "rev-vdW-DF2": 0.06}, "agreement": "The slab's 3 methods with dispersion disagree on the sign, and span 0.30 eV, or 125% of r²SCAN+rVV10's value."}, {"quantity": "barrier, from the bound precursor to the saddle", "eV": {"r²SCAN+rVV10": 1.11, "optB88-vdW": 1.31, "rev-vdW-DF2": 1.12}, "agreement": "The slab's 3 methods with dispersion span 0.20 eV, or 18% of r²SCAN+rVV10's value."}, {"quantity": "that top less the same reaction's on the clean face, each from its own reactants apart, in its own cell and at its own best site, which needn't be the same one", "eV": {"r²SCAN+rVV10": 2.74, "optB88-vdW": 2.54, "rev-vdW-DF2": 2.61}, "agreement": "The slab's 3 methods with dispersion agree on the sign, and span 0.20 eV, or 7% of r²SCAN+rVV10's value."}, {"quantity": "reaction energy with all the products on the surface, from the layer and the gas apart", "eV": {"r²SCAN+rVV10": -0.56, "optB88-vdW": -0.3, "rev-vdW-DF2": -0.28}, "agreement": "The slab's 3 methods with dispersion agree on the sign, and span 0.28 eV, or 50% of r²SCAN+rVV10's value."}], "states": [{"state": "the top of the way in", "energy_eV": -0.41, "height_of_its_Al_above_the_undisturbed_layer's_highest_heavy_atom_Å": -1.5}, {"state": "the reaction's top", "energy_eV": -0.24, "lengths_Å": {"Al137–C138": 2.15, "Al137–W66": 3.16, "C138–W66": 2.92}, "height_of_its_Al_above_the_undisturbed_layer's_highest_heavy_atom_Å": -2.2, "bonded_neighbours_Å": {"W66": "C114 2.65, 10 W at 2.71 to 3.20, Al137 3.16", "Al137": "O149 1.77, C142 2.01, C138 2.15, W78 2.74, W66 3.16", "C138": "H141 1.09, H140 1.11, H139 1.12, Al137 2.15"}, "bader_charges_e": {"W66": 0.22, "Al137": 2.19, "C138": -0.65}, "work_function_eV": 3.32, "dipole_e_Å": 1.41}, {"state": "the products on the surface", "energy_eV": -0.56, "lengths_Å": {"Al137–C138": 2.9, "Al137–W66": 3.5, "C138–W66": 2.34}, "height_of_its_Al_above_the_undisturbed_layer's_highest_heavy_atom_Å": -2.2, "bonded_neighbours_Å": {"W66": "C138 2.34, C114 2.65, 10 W at 2.69 to 3.25", "Al137": "O149 1.75, C142 2.01, W78 2.65", "C138": "H141 1.09, H140 1.10, H139 1.14, W66 2.34, W82 2.40"}, "bader_charges_e": {"W66": 0.41, "Al137": 1.99, "C138": -0.42}, "work_function_eV": 3.21, "dipole_e_Å": 1.5}], "notes_on_the_results": {"doubts": ["Its saddle wasn't followed down to the reactants and the products.", "The search moved inhibitors by up to 2.1 Å across the face, and the energies include that. No barrier to those moves was calculated, so the layer may block more than this shows."]}}, {"sort": "an attack at the inhibitor's own N–H", "equation": "[C₆H₅N]H* + AlMe₂(OiPr) → [C₆H₅N]AlMe(OiPr)* + CH₄", "outcome": "DFT converged a saddle, which in the learned potential leads from the whole precursor to the products. On the way in between the inhibitors, the potential found no hump that lay above both its own top of the reaction and a level 1.1 eV under the gas.", "values": [{"quantity": "energy of the saddle, from the layer and the gas apart", "eV": {"r²SCAN+rVV10": -0.07, "optB88-vdW": 0.0, "rev-vdW-DF2": 0.17}, "agreement": "The slab's 3 methods with dispersion disagree on the sign, and span 0.24 eV, about a value near zero."}, {"quantity": "barrier, from the bound precursor to the saddle", "eV": {"r²SCAN+rVV10": 1.29, "optB88-vdW": 1.31, "rev-vdW-DF2": 1.23}, "agreement": "The slab's 3 methods with dispersion span 0.08 eV, or 6% of r²SCAN+rVV10's value."}, {"quantity": "reaction energy with all the products on the surface, from the layer and the gas apart", "eV": {"r²SCAN+rVV10": -1.45, "optB88-vdW": -1.5, "rev-vdW-DF2": -1.27}, "agreement": "The slab's 3 methods with dispersion agree on the sign, and span 0.23 eV, or 16% of r²SCAN+rVV10's value."}, {"quantity": "reaction energy with its last product in the gas, from the layer and the gas apart", "eV": {"r²SCAN+rVV10": -1.25, "optB88-vdW": -1.25, "rev-vdW-DF2": -1.09}, "agreement": "The slab's 3 methods with dispersion agree on the sign, and span 0.16 eV, or 13% of r²SCAN+rVV10's value."}], "states": [{"state": "the reaction's top", "energy_eV": -0.07, "lengths_Å": {"H118–C138": 1.46, "Al137–N111": 1.9, "N111–H118": 1.36, "Al137–C138": 2.17}, "height_of_its_Al_above_the_undisturbed_layer's_highest_heavy_atom_Å": -0.7, "bonded_neighbours_Å": {"N111": "C112 1.44, Al137 1.90, W68 2.11", "H118": "Al137 1.78", "Al137": "O149 1.72, H118 1.78, N111 1.90, C142 1.96, C138 2.17", "C138": "H140 1.09, H141 1.10, H139 1.10, Al137 2.17"}, "bader_charges_e": {"N111": -1.48, "H118": 0.31, "Al137": 2.47, "C138": -0.56}, "work_function_eV": 3.29, "dipole_e_Å": 1.44}, {"state": "the products on the surface", "energy_eV": -1.45, "lengths_Å": {"H118–C138": 1.09, "Al137–N111": 1.83, "N111–H118": 7.91, "Al137–C138": 7.0}, "height_of_its_Al_above_the_undisturbed_layer's_highest_heavy_atom_Å": -1.3, "bonded_neighbours_Å": {"N111": "C112 1.47, Al137 1.83, W68 2.10, W73 2.43", "H118": "C138 1.09", "Al137": "O149 1.70, N111 1.83, C142 1.95", "C138": "H118 1.09, H140 1.09, H139 1.09, H141 1.09"}, "bader_charges_e": {"N111": -1.58, "H118": 0.0, "Al137": 2.45, "C138": 0.0}, "work_function_eV": 3.06, "dipole_e_Å": 1.63}, {"state": "the surface without what leaves", "energy_eV": -1.25, "lengths_Å": {"Al137–N111": 1.83}, "height_of_its_Al_above_the_undisturbed_layer's_highest_heavy_atom_Å": -1.3, "bonded_neighbours_Å": {"N111": "C112 1.47, Al137 1.83, W68 2.10, W73 2.44", "Al137": "O149 1.71, N111 1.83, C142 1.95"}, "bader_charges_e": {"N111": -1.58, "Al137": 2.45}, "work_function_eV": 3.07, "dipole_e_Å": 1.62}], "positions_Å": {"the reaction's top": "W68 5.11 2.13 12.88; N111 5.59 1.77 14.91; C112 6.24 0.51 14.69; H118 6.45 2.49 15.67; Al137 5.18 1.89 16.76; C138 7.04 2.98 16.91; H139 7.40 2.33 17.72; H140 6.68 3.92 17.34; H141 7.94 3.22 16.33; C142 5.33 0.31 17.91; H143 5.49 0.59 18.95; H144 6.17 -0.33 17.61; H145 4.43 -0.31 17.88; C146 1.92 2.27 18.25; C147 3.17 3.14 18.29; C148 2.85 4.61 18.47; O149 3.90 2.98 17.10; H150 1.30 2.41 19.14; H151 2.18 1.22 18.17; H152 1.33 2.52 17.36; H153 3.78 2.81 19.16; H154 3.77 5.20 18.51; H155 2.27 4.97 17.61; H156 2.27 4.79 19.38"}}], "rates": {"celsius": [150, 250, 350], "gas_pressure_Pa": 10, "log10_collisions_with_a_site_per_second": [4.4, 4.3, 4.3], "the_whole_molecule": {"vibrations": "estimated", "entropy_of_adsorption_J_per_mol_K_at_250_C_and_1_bar": -236, "desorption": {"log10_prefactor_per_second_at_250_C": 20.4, "arrhenius_activation_energy_eV_at_250_C": {"r²SCAN+rVV10": 1.29, "rev-vdW-DF2": 0.99, "optB88-vdW": 1.24}, "log10_rate_constant_per_second": {"r²SCAN+rVV10": [5.1, 8.0, 10.0], "rev-vdW-DF2": [8.6, 10.9, 12.4], "optB88-vdW": [5.7, 8.5, 10.4], "spread": [3.5, 2.9, 2.4]}}, "log10_share_of_sites_taken_if_it_did_not_react": {"r²SCAN+rVV10": [-0.8, -3.7, -5.7], "rev-vdW-DF2": [-4.2, -6.5, -8.1], "optB88-vdW": [-1.3, -4.2, -6.1], "spread": [3.4, 2.8, 2.4]}}, "reactions": [{"equation": "AlMe₂(OiPr) → AlC₄H₁₀O* + CH₃*", "note": "By r²SCAN+rVV10 at 150 °C its product mostly falls back, so its rate rests on the assumed further step, and would be higher if that is quicker.", "vibrations": "estimated", "over_its_transition_state_from_the_bound_molecule": {"log10_prefactor_per_second_at_250_C": 11.1, "log10_rate_constant_per_second": {"r²SCAN+rVV10": [-2.1, 0.4, 2.1], "rev-vdW-DF2": [-2.2, 0.3, 2.0], "optB88-vdW": [-4.4, -1.5, 0.5], "spread": [2.3, 1.9, 1.6]}}, "log10_rate_per_site_per_second_if_it_were_the_only_reaction": {"r²SCAN+rVV10": [-11.9, -13.0, -13.8], "rev-vdW-DF2": [-15.1, -15.7, -16.0], "optB88-vdW": [-14.9, -15.5, -15.8], "spread": [3.2, 2.7, 2.2]}}, {"equation": "AlMe₂(OiPr) → AlMe(OiPr)* + Me*", "note": "By r²SCAN+rVV10 at 150 °C its product mostly falls back, so its rate rests on the assumed further step, and would be higher if that is quicker.", "vibrations": "estimated", "over_its_transition_state_from_the_bound_molecule": {"log10_prefactor_per_second_at_250_C": 11.1, "log10_rate_constant_per_second": {"r²SCAN+rVV10": [-2.1, 0.4, 2.1], "rev-vdW-DF2": [-2.2, 0.3, 2.0], "optB88-vdW": [-4.4, -1.5, 0.6], "spread": [2.3, 1.9, 1.5]}}, "log10_rate_per_site_per_second_if_it_were_the_only_reaction": {"r²SCAN+rVV10": [-11.9, -13.0, -13.8], "rev-vdW-DF2": [-15.1, -15.7, -16.0], "optB88-vdW": [-14.9, -15.5, -15.8], "spread": [3.2, 2.7, 2.2]}}, {"equation": "[C₆H₅N]H* + AlMe₂(OiPr) → [C₆H₅N]AlMe(OiPr)* + CH₄, where the inhibitor's group is in square brackets", "vibrations": "estimated", "over_its_transition_state_from_the_bound_molecule": {"log10_prefactor_per_second_at_250_C": 12.4, "arrhenius_activation_energy_eV_at_250_C": {"r²SCAN+rVV10": 1.16, "rev-vdW-DF2": 1.11, "optB88-vdW": 1.18}, "log10_rate_constant_per_second": {"r²SCAN+rVV10": [-1.4, 1.2, 3.0], "rev-vdW-DF2": [-0.8, 1.7, 3.4], "optB88-vdW": [-1.7, 1.0, 2.8], "spread": [0.9, 0.7, 0.6]}}, "log10_reverse_rate_constant_per_second": {"r²SCAN+rVV10": [-3.3, -0.4, 1.6], "rev-vdW-DF2": [-4.1, -1.1, 1.0], "optB88-vdW": [-4.8, -1.6, 0.5], "spread": [1.5, 1.2, 1.1]}, "desorption_of_its_by_product": {"log10_rate_constant_per_second": {"r²SCAN+rVV10": ["at once", "at once", "at once"], "rev-vdW-DF2": ["at once", "at once", "at once"], "optB88-vdW": [12.5, 13.0, "at once"]}}, "log10_chance_that_a_colliding_molecule_reacts_before_it_leaves": {"r²SCAN+rVV10": [-6.5, -6.8, -7.0], "rev-vdW-DF2": [-9.4, -9.2, -9.0], "optB88-vdW": [-7.3, -7.5, -7.6], "spread": [2.9, 2.4, 2.0]}, "log10_rate_per_site_per_second_if_it_were_the_only_reaction": {"r²SCAN+rVV10": [-2.2, -2.5, -2.7], "rev-vdW-DF2": [-5.0, -4.8, -4.7], "optB88-vdW": [-3.0, -3.2, -3.3], "spread": [2.8, 2.3, 2.0]}}]}}, "on_the_layer_with_one_molecule_missing": {"the_layer_alone": {"room_above_the_roomiest_site_Å": 4.0, "loewdin_charges_e": {"mean of all atoms": 0.1}, "work_function_eV": 3.25, "dipole_e_Å": 1.47}, "binding": {"value": {"quantity": "adsorption energy of the whole precursor, which is negative where it binds", "eV": {"r²SCAN+rVV10": -2.18, "optB88-vdW": -1.87, "rev-vdW-DF2": -1.78}, "agreement": "The slab's 3 methods with dispersion agree on the sign, and span 0.40 eV, or 18% of r²SCAN+rVV10's value."}, "held_by": "bonding of its Al to the face's W, bonding of its O to the face's W and bonding of its C to the face's W", "shortest_distances_Å": {"its Al to the face's W": 2.76}, "height_of_its_Al_above_the_undisturbed_layer's_highest_heavy_atom_Å": -0.2, "bader_charge_of_the_bound_molecule_e": -0.1}, "reactions": [{"sort": "a reaction in which its Al–C bond parts", "equation": "AlMe₂(OiPr) → AlC₄H₁₀O* + CH₃*", "outcome": "DFT converged a saddle, which in the learned potential leads from the whole precursor to the products. On the way in between the inhibitors, the potential found no hump that lay above both its own top of the reaction and a level 1.1 eV under the gas.", "values": [{"quantity": "energy of the saddle, from the layer and the gas apart", "eV": {"r²SCAN+rVV10": -2.09, "optB88-vdW": -1.77, "rev-vdW-DF2": -1.72}, "agreement": "The slab's 3 methods with dispersion agree on the sign, and span 0.37 eV, or 18% of r²SCAN+rVV10's value."}, {"quantity": "barrier, from the bound precursor to the saddle", "eV": {"r²SCAN+rVV10": 0.09, "optB88-vdW": 0.1, "rev-vdW-DF2": 0.06}, "agreement": "The slab's 3 methods with dispersion span 0.04 eV, about a value near zero."}, {"quantity": "that top less the same reaction's on the clean face, each from its own reactants apart, in its own cell and at its own best site, which needn't be the same one", "eV": {"r²SCAN+rVV10": 0.89, "optB88-vdW": 0.77, "rev-vdW-DF2": 0.83}, "agreement": "The slab's 3 methods with dispersion agree on the sign, and span 0.12 eV, or 13% of r²SCAN+rVV10's value."}, {"quantity": "reaction energy with all the products on the surface, from the layer and the gas apart", "eV": {"r²SCAN+rVV10": -2.44, "optB88-vdW": -2.04, "rev-vdW-DF2": -2.06}, "agreement": "The slab's 3 methods with dispersion agree on the sign, and span 0.40 eV, or 16% of r²SCAN+rVV10's value."}], "states": [{"state": "the reaction's top", "energy_eV": -2.09, "lengths_Å": {"Al124–C125": 2.39, "Al124–W77": 2.71, "C125–W77": 2.33}, "height_of_its_Al_above_the_undisturbed_layer's_highest_heavy_atom_Å": -0.2, "bonded_neighbours_Å": {"W77": "C125 2.33, 10 W at 2.70 to 3.19, Al124 2.71", "Al124": "O136 1.78, C129 1.99, C125 2.39, W82 2.71, W77 2.71, W78 2.95", "C125": "H128 1.10, H127 1.11, H126 1.11, W77 2.33, Al124 2.39"}, "loewdin_charges_e": {"W77": 0.25, "Al124": 0.49, "C125": -0.76, "mean of all atoms": 0.09}, "work_function_eV": 3.13, "dipole_e_Å": 1.57}, {"state": "the products on the surface", "energy_eV": -2.44, "lengths_Å": {"Al124–C125": 3.79, "Al124–W77": 3.25, "C125–W77": 2.25}, "height_of_its_Al_above_the_undisturbed_layer's_highest_heavy_atom_Å": -0.2, "bonded_neighbours_Å": {"W77": "C125 2.25, 10 W at 2.68 to 3.16, Al124 3.25", "Al124": "O136 1.78, C129 2.00, W82 2.55, W78 3.03, W66 3.15, W77 3.25", "C125": "H126 1.10, H127 1.11, H128 1.13, W77 2.25, W76 2.43, W73 2.49"}, "bader_charges_e": {"W77": 0.22, "Al124": 2.0, "C125": -0.55}, "loewdin_charges_e": {"W77": 0.28, "Al124": 0.35, "C125": -0.75, "mean of all atoms": 0.09}, "work_function_eV": 3.13, "dipole_e_Å": 1.57}], "positions_Å": {"the reaction's top": "W77 10.04 4.34 12.72; W78 9.81 7.16 12.75; W82 12.49 5.52 12.59; Al124 11.07 5.58 14.90; C125 9.48 3.80 14.92; H126 8.49 3.29 14.89; H127 9.28 4.56 15.70; H128 10.12 3.04 15.38; C129 12.10 5.02 16.51; H130 12.16 3.93 16.61; H131 11.70 5.39 17.46; H132 13.13 5.40 16.47; C133 10.78 8.43 17.03; C134 9.63 7.65 16.41; C135 9.05 6.68 17.44; O136 10.02 6.98 15.20; H137 10.47 8.86 17.98; H138 11.10 9.24 16.39; H139 11.64 7.77 17.22; H140 8.85 8.37 16.14; H141 8.24 6.08 17.03; H142 9.82 6.01 17.84; H143 8.64 7.25 18.28"}}], "not_searched": ["No further reaction was searched, since in the learned potential the precursor reacts freely with the face itself."], "rates": {"celsius": [150, 250, 350], "gas_pressure_Pa": 10, "log10_collisions_with_a_site_per_second": [4.4, 4.3, 4.3], "the_whole_molecule": {"vibrations": "estimated", "entropy_of_adsorption_J_per_mol_K_at_250_C_and_1_bar": -265, "desorption": {"log10_prefactor_per_second_at_250_C": 21.9, "arrhenius_activation_energy_eV_at_250_C": {"r²SCAN+rVV10": 2.1, "rev-vdW-DF2": 1.7, "optB88-vdW": 1.79}, "log10_rate_constant_per_second": {"r²SCAN+rVV10": [-3.2, 1.7, 4.9], "rev-vdW-DF2": [1.6, 5.5, 8.1], "optB88-vdW": [0.6, 4.7, 7.5], "spread": [4.8, 3.8, 3.2]}}, "log10_share_of_sites_taken_if_it_did_not_react": {"r²SCAN+rVV10": [0.0, 0.0, -0.7], "rev-vdW-DF2": [0.0, -1.2, -3.8], "optB88-vdW": [0.0, -0.5, -3.2], "spread": [0.0, 1.2, 3.1]}}, "reactions": [{"equation": "AlMe₂(OiPr) → AlC₄H₁₀O* + CH₃*", "note": "By r²SCAN+rVV10 at 150 °C its product mostly falls back, so its rate rests on the assumed further step, and would be higher if that is quicker, as when its parts move apart on the metal or one of them desorbs.", "vibrations": "estimated", "over_its_transition_state_from_the_bound_molecule": {"log10_prefactor_per_second_at_250_C": 12.9, "arrhenius_activation_energy_eV_at_250_C": {"r²SCAN+rVV10": 0.07, "rev-vdW-DF2": 0.04, "optB88-vdW": 0.08}, "log10_rate_constant_per_second": {"r²SCAN+rVV10": [12.1, 12.2, 12.4], "rev-vdW-DF2": [12.4, 12.5, 12.6], "optB88-vdW": [12.0, 12.2, 12.3], "spread": [0.4, 0.3, 0.3]}}, "log10_reverse_rate_constant_per_second": {"r²SCAN+rVV10": [8.5, 9.3, 9.8], "rev-vdW-DF2": [8.8, 9.5, 10.0], "optB88-vdW": [9.5, 10.1, 10.5], "spread": [1.0, 0.8, 0.7]}, "log10_rate_of_first_reaching_its_product_per_site_per_second": {"r²SCAN+rVV10": [4.4, 4.3, 4.3], "rev-vdW-DF2": [4.4, 4.3, 4.3], "optB88-vdW": [4.4, 4.3, 4.3], "spread": [0.0, 0.0, 0.0]}, "log10_rate_per_site_per_second": {"r²SCAN+rVV10": [3.5, 2.9, 1.8], "rev-vdW-DF2": [3.6, 1.8, -1.2], "optB88-vdW": [2.5, 1.6, -1.3], "spread": [1.1, 1.3, 3.1]}}]}}, "run_times": ["annealing of the layer with the learned potential PET-MAD and D3(BJ), 2 runs (123 to 136 atoms): 211 to 296 s each on 16 vCPUs (AMD EPYC, Intel Xeon).", "search for the precursor's poses on the layer with the learned potential PET-MAD and D3(BJ), 2 runs (143 to 156 atoms): 695 to 716 s each on 16 vCPUs (AMD EPYC).", "search for the precursor's reaction in the layer with the learned potential PET-MAD and D3(BJ), 4 runs (143 to 156 atoms): 1,974 to 3,171 s each on 16 vCPUs (AMD EPYC).", "r²SCAN+rVV10 relaxation of a molecule in the DFT code, with the learned potential PET-MAD choosing the steps, 2 runs (5 to 20 atoms): 27 to 69 s each on 8 vCPUs (AMD EPYC, Intel Xeon).", "r²SCAN+rVV10 single point of a molecule in the DFT code, with a search for lower electronic states, 2 runs (5 to 20 atoms): 23 to 40 s each on 8 vCPUs (AMD EPYC).", "r²SCAN+rVV10 relaxation, with the learned potential PET-MAD choosing the steps, 15 runs (123 to 156 atoms): 91 to 836 s each on 16 vCPUs (AMD EPYC, Intel Xeon).", "anneals by molecular dynamics, and relaxations with a learned potential, and not DFT, 9 runs (143 to 156 atoms): 50 to 166 s each on one shared H100.", "r²SCAN+rVV10 single point, with a search for lower electronic states, 15 runs (123 to 156 atoms): 866 to 2,874 s each on 16 vCPUs (AMD EPYC, Intel Xeon).", "r²SCAN+rVV10 search for a saddle in the DFT code, with the learned potential PET-MAD choosing the steps, 4 runs (143 to 156 atoms): 527 to 731 s each on 16 vCPUs (AMD EPYC, Intel Xeon).", "r²SCAN+rVV10 held relaxation, with the learned potential PET-MAD choosing the steps, 2 runs (156 atoms): 752 to 795 s each on 16 vCPUs (Intel Xeon).", "rev-vdW-DF2 single point, with a search for lower electronic states, 15 runs (123 to 156 atoms): 459 to 2,354 s each on 16 vCPUs (AMD EPYC, Intel Xeon).", "optB88-vdW single point, with a search for lower electronic states, 15 runs (123 to 156 atoms): 447 to 2,079 s each on 16 vCPUs (AMD EPYC, Intel Xeon).", "rev-vdW-DF2 single point of a molecule in the DFT code, with a search for lower electronic states, 2 runs (5 to 20 atoms): 16 to 150 s each on 8 vCPUs (AMD EPYC, Intel Xeon).", "optB88-vdW single point of a molecule in the DFT code, with a search for lower electronic states, 2 runs (5 to 20 atoms): 17 to 40 s each on 8 vCPUs (AMD EPYC)."]}